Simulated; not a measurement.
{"formula": "CsNaHg2Br6", "space_group": "R-3", "property": "refractive index and optical absorption", "method": {"name": "r²SCAN+rVV10 by independent particles, moved to HSE06's gap, without excitons, local fields, phonons or spin–orbit coupling", "program": "dft", "known_error": "In our tests on 54 crystals with direct gaps over 1.2 eV, it missed the refractive index measured below the gap by 3% on average, while Abbe numbers were about a quarter too high, and absorption near the edge was often only half the measured."}, "notes": ["If p, d or f levels of Hg form a band edge, spin–orbit coupling mixes them, which can brighten a weak or forbidden transition, though not one that parity forbids, and can shrink the spread between polarisations.", "The onsets share the error of HSE06's gap. In our tests on 150 semiconductors to which it gave 1 to 4 eV, HSE06 missed the measured gap by 0.3 eV on average, and was up to about 1 eV too narrow in ionic ones.", "The remaining notes are on the crystal's structure and ground state.", "The gap of a halide in r²SCAN+rVV10 is typically 25 to 35% too narrow, by our tests.", "With spin–orbit coupling a gap in r²SCAN+rVV10 is usually too narrow, so it needn't be nearer the real one than the gap without."], "caution": "Some of these results are doubtful; see the notes after them.", "structure": {"cell": {"a": 7.084, "c": 26.077}, "sites": [["Cs", "3a", 0, 0, 0], ["Na", "3b", 0, 0, 0.5], ["Hg", "6c", 0, 0, 0.1668], ["Br", "18f", 0.0015, 0.3442, 0.4384]], "relaxed_in": "r²SCAN+rVV10", "starting_structure": "a calculated one from the Alexandria database"}, "values": {"refractive_index_at_long_wavelengths": 1.84, "electronic_permittivity": 3.4, "refractive_index_at_589_nm": 1.91, "refractive_index_at_589_nm_by_polarisation": {"across c": 1.92, "along c": 1.89}, "birefringence_at_long_wavelengths": 0.021, "birefringence_at_589_nm": 0.03, "abbe_number": 17, "onset_of_direct_absorption_at_1_per_μm_eV": 3.76, "onset_above_band_gap_eV": 0.49, "onset_of_direct_absorption_at_10_per_μm_eV": 4.04, "direct_absorption_at_589_nm_per_μm": 0, "efficiency_of_an_ideal_solar_cell_0.5_μm_thick_by_direct_absorption_percent": 0.7}, "ground_state": {"method": "r²SCAN+rVV10", "program": "dft", "energy_above_hull_meV_per_atom": 49, "magnetic_order": "none"}, "notes_on_the_results": {"notes": ["Every transition is moved up by 0.68 eV, which makes the least direct gap 3.28 eV, as in HSE06. That is also its band gap, to within 0.02 eV.", "The transition across r²SCAN+rVV10's least direct gap, at Γ, is forbidden or nearly so: its Kane energy 2|p|²/m is under 0.01 eV. The first transition at that point whose mean Kane energy is 1 eV or more lies 0.53 eV higher.", "Direct absorption that is under 1 per μm, but can still matter in a thick piece, begins at the least direct gap of 3.28 eV.", "Some polarisation reaches 1 per μm at 3.73 eV, and at 3.91 eV all of them do, a spread of 0.18 eV. By axis, it is first reached at 3.73 eV across c and 3.91 eV along c.", "Up to 10 eV, the mean ε₂, smoothed by 0.1 eV, has peaks of 2.5 at 4.6 eV, 5.9 at 5.2 eV, 3.7 at 6.1 eV and 3.6 at 7.5 eV.", "Spin–orbit coupling, which is left out, narrows the least direct gap by 0.13 eV, and may move the onsets by as much.", "The remaining notes are on the crystal's structure and ground state.", "The crystal's relaxation moved far from the starting structure."]}, "run_times": {"this_property": ["HSE06 single point with band energies (10 atoms, 25 k-points, bands at 5 k-points): 24 s on 16 vCPUs (Intel Xeon).", "r²SCAN+rVV10 single point with independent-particle optics (10 atoms, 4×4×4 k-mesh, 114 bands, k·p interpolation between the k-points): 87 s on 4 vCPUs (Intel Xeon).", "r²SCAN+rVV10 single point with independent-particle optics (10 atoms, 4×4×4 k-mesh, 1 k-point for the optics, 26 empty bands): 51 s on 4 vCPUs (Intel Xeon).", "Together these used 16 vCPU-minutes."]}}